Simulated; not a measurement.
{"formula": "TaFe2", "space_group": "P6_3/mmc", "property": "a calculation that gave no result", "of": "relaxed structure and ground state", "method": {"name": "PBE", "program": "VASP 6.6.1", "in_general": "The crystal is relaxed with density functional theory in VASP, a plane-wave PAW code, using PBE, a GGA functional, with spin. DFT starts from a learned potential's guess (PET-MAD or PET-OMat) where that lies near the starting structure, and from the starting structure too where the guess goes far. A few collinear magnetic orders are tried wherever a moment survives, and the relaxation keeps the starting symmetry unless such an order lowers it. All this is at 0 K, for perfectly ordered crystals, without zero-point energy, spin–orbit coupling, a Hubbard U or long-range dispersion forces. VASP gives the energies, forces and stresses, and our own optimiser moves the atoms and the cell, with the stress corrected for the finite cutoff."}, "notes": ["Its times may leave out other runs that it had begun."], "structure": {"relaxed_in": null, "starting_structure": "a calculated one from the Materials Project", "before_relaxation": {"space_group": "P6_3/mmc", "cell": {"a": 4.865, "c": 7.906}, "sites": [["Ta", "4f", "1/3", "2/3", 0.0577], ["Fe", "2a", 0, 0, 0], ["Fe", "6h", 0.8307, 0.6614, 0.25]]}}, "notes_on_the_results": {"notes": ["The electrons settled in another state when the bands were calculated."]}, "run_times": {"this_calculation": ["VASP, PBE single point, 34 runs (12 atoms): from 2.3 min (196 k-points, light settings) to 15 min (405 k-points, spin-polarised) on 16 vCPUs, summing to 4.2 h.", "VASP, PBE single point, 3 runs (24 atoms, 96 k-points, spin-polarised, light settings): 24 min to 3.4 h each on 32 vCPUs (AMD EPYC), summing to 4.3 h.", "The learned potential PET-OMat, finite-difference Hessian to precondition DFT's relaxation, 8 runs (12 atoms): 9 to 12 s each on 4 vCPUs (AMD EPYC), summing to 86 s.", "VASP, PBE relaxation, 8 runs (12 atoms, spin-polarised): from 8.2 min (144 k-points, 2 steps) to 1.9 h (196 k-points, 6 steps) on 16 vCPUs (AMD EPYC), summing to 4.2 h.", "VASP, PBE single point, with its SCF unconverged, 2 runs (24 atoms, 96 k-points, spin-polarised, light settings): 91 min to 2.4 h each on 32 vCPUs.", "VASP, check of an input that wasn't run, unfinished: 3 s on 32 vCPUs (AMD EPYC).", "VASP, check of an input that wasn't run, unfinished: 1 s on 16 vCPUs (AMD EPYC).", "VASP, PBE relaxation, with its SCF unconverged (12 atoms, 196 k-points, spin-polarised): 82 min on 16 vCPUs (Intel Xeon).", "VASP, PBE single point with band energies, 3 runs (12 atoms, 405 k-points, bands at 88 k-points, spin-polarised): 13 to 25 min each on 16 vCPUs, summing to 57 min.", "Together these used 433 vCPU-hours."]}}